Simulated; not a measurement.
{"material": "amorphous Sb₃₆Te₄₂Se₂₂", "nominal_atomic_percent": {"Sb": 36.0, "Se": 22.0, "Te": 42.0}, "how_its_cells_were_made": "A learned potential (a NEP) cooled 6 melts of about 100 atoms (starting temperature 1200 K) at 0.7 to 6.3 K/ps, under 0.3 GPa, and another, PET-MAD, annealed them. VASP, in r²SCAN+rVV10 without spin, then relaxed each glass's atoms and volume at 0 K. The melts were cooled under a load, which was chosen to bring six trial glasses near their measured densities. So fast a quench leaves more disorder than a real glass has, and the composition may really crystallise or unmix.", "remarks": ["Some of these results are doubtful; see the notes after them."], "cell": "Number 4 of 5. One cell's values scatter about the glass's.", "atoms_in_the_cell": {"Sb": 36, "Se": 22, "Te": 42}, "structure": {"method": "A learned potential's quench, last relaxed in r²SCAN+rVV10 by our DFT code.", "cubic_cell_side_angstrom": 15.008, "positions_angstrom": {"Sb": [[4.29, 9.1, 1.79], [3.32, 0.22, 4.09], [3.58, 14.41, 11.03], [7.03, 14.71, 5.61], [1.28, 12.06, 2.86], [10.59, 0.99, 3.6], [5.48, 4.91, 13.89], [8.34, 7.17, 4.96], [9.53, 4.55, 1.04], [4.14, 2.7, 9.17], [14.4, 8.85, 7.26], [10.48, 13.25, 11.87], [7.69, 0.25, 9.65], [0.58, 14.72, 9.72], [10.39, 4.61, 10.42], [8.96, 7.43, 12.26], [13.18, 2.33, 11.48], [12.09, 14.15, 0.39], [13.91, 2.49, 2.07], [12.86, 9.87, 11.41], [2.17, 4.58, 0.65], [6.21, 2.14, 2.28], [7.06, 10.66, 14.16], [5.4, 13.0, 1.67], [8.84, 9.11, 8.52], [5.46, 11.01, 8.79], [14.77, 6.11, 12.32], [0.88, 9.23, 14.42], [6.14, 5.86, 8.97], [0.95, 0.97, 13.69], [2.19, 11.83, 6.68], [13.04, 3.65, 7.48], [9.61, 12.13, 3.44], [14.23, 8.39, 3.22], [1.62, 9.73, 10.34], [0.18, 0.39, 5.95]], "Se": [[5.76, 14.63, 8.06], [2.61, 13.98, 13.39], [5.9, 12.94, 14.08], [3.09, 11.33, 0.98], [14.8, 7.86, 9.6], [7.62, 5.37, 11.16], [14.83, 12.88, 5.51], [3.88, 0.29, 1.57], [6.46, 3.41, 8.08], [11.38, 1.6, 0.92], [2.04, 7.1, 12.98], [0.44, 11.32, 8.59], [2.2, 0.0, 7.66], [10.81, 5.74, 12.89], [3.53, 9.57, 7.85], [5.11, 1.97, 4.78], [10.5, 8.07, 10.26], [8.91, 6.71, 7.5], [12.91, 2.03, 4.46], [13.12, 4.7, 9.87], [0.13, 11.06, 12.14], [11.79, 13.58, 3.4]], "Te": [[1.31, 2.17, 10.91], [1.93, 9.88, 4.56], [4.86, 12.88, 4.83], [1.6, 3.33, 3.1], [14.95, 14.94, 1.49], [9.96, 0.62, 6.67], [6.79, 9.42, 5.57], [8.5, 3.56, 3.54], [1.55, 7.56, 1.78], [4.76, 5.44, 1.62], [2.21, 3.21, 7.03], [14.1, 10.87, 1.43], [12.87, 5.98, 2.33], [3.7, 2.7, 14.08], [2.13, 5.96, 6.74], [8.15, 7.05, 1.23], [14.63, 5.64, 4.59], [6.56, 8.92, 10.34], [8.92, 12.54, 6.15], [4.51, 7.46, 5.78], [4.14, 11.66, 11.24], [11.83, 10.13, 7.37], [13.93, 3.85, 13.91], [10.34, 2.07, 11.64], [13.3, 0.57, 8.17], [9.33, 14.23, 14.22], [12.68, 6.58, 6.43], [7.68, 3.14, 14.43], [6.15, 5.37, 4.9], [5.9, 0.93, 11.78], [7.81, 14.72, 2.45], [8.15, 12.56, 10.4], [10.91, 9.51, 3.91], [4.91, 8.75, 14.02], [3.77, 5.17, 10.44], [11.13, 10.97, 13.37], [7.01, 10.41, 2.01], [13.39, 7.95, 13.98], [10.39, 8.67, 1.32], [12.1, 11.97, 9.41], [13.54, 14.65, 12.72], [10.22, 3.39, 7.26]]}}, "density": {"method": "The volume that VASP's r²SCAN+rVV10 gave after the learned potential's quench.", "known_error": "It was about 4% under the measured density in 32 chalcogenide glasses and films.", "g_per_cm3": 5.64}, "thermal_conductivity": {"method": "Calculated by the harmonic theory of Allen and Feldman, in r²SCAN+rVV10 without spin, by our plane-wave PAW DFT code. That relaxed the cell's atoms again at its volume, to 0.003 eV/Å, and found its force constants by perturbation theory, at 300 eV and Γ. They were interpolated to 4×4×4 wavevectors. The long-ranged forces of the Born charges are left out in this cell, where the filled and empty levels at that k-point, which may be a defect's, lie within 0.5 eV, and the levels there are smeared by 0.05 eV. A mode's diffusivity sums its couplings to the others by the heat flux, and we gave that sum's delta function a Gaussian's standard deviation of 0.28 meV, which is four spacings of the lower half of the modes. The modes have Bose–Einstein statistics, and the structure is frozen at every temperature. Anharmonicity, the long free paths of sound waves, any electrons' heat and a film's interfaces are left out.", "known_error": "It usually reads low, and it failed its check on changes. For about 35 chalcogenide glasses and films at room temperature, it gave a median of about 0.75 of the measured value, and 0.6 to 1.15 for eight in ten. Most bulk selenides read about 0.7, as did Ge₂Sb₂Te₅, the best-measured film, while one laboratory's films and two Te-rich glasses mostly read high. It followed the changes among bulk Ge–Ga–Se glasses, but among like tellurides it did worse than assuming none. Other temperatures are unchecked, and many such glasses soften or crystallise below 600 K.", "at_300_k_w_per_m_k": 0.158, "along_x_y_and_z_at_300_k_w_per_m_k": [0.169, 0.159, 0.148], "by_temperature_w_per_m_k": {"100 K": 0.147, "150 K": 0.154, "200 K": 0.156, "250 K": 0.158, "300 K": 0.158, "400 K": 0.159, "500 K": 0.159, "600 K": 0.16}}, "notes_on_the_results": {"remarks": ["1 of the 6 melts showed Bragg peaks at first, and ended amorphous only when cooled again, faster.", "1 of the 6 melts ended with crystallites or stacked layers, and is left out."]}, "run_times": ["r²SCAN+rVV10 relaxation, perturbation theory and Allen–Feldman sums in our DFT code (100 atoms): 3,680 s on 16 vCPUs (AMD EPYC)."]}